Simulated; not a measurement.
{"formula": "Sr2Cu4AuAs3", "space_group": "P-4m2", "property": "plasma frequency and Fermi velocity", "method": {"name": "r²SCAN", "program": "The DFT code and BoltzTraP2 26.3.1", "known_error": "In our tests on 28 metals, its plasma frequencies missed the measured ones by 13% in the median and were mostly too high, most of all in the magnets Fe and FeSn, at 1.7 and 2.6 times the measured."}, "notes": ["BoltzTraP2 interpolated the bands from 276 irreducible k-points. The sums over the Fermi surface are at 300 K, without spin–orbit coupling. The plasma frequency is Drude's, unscreened. All electrons are taken to have one mean free path λ, which isn't calculated. Correlations that make electrons heavier are left out."], "values": {"plasma_frequency_eV": 3.57, "rms_fermi_velocity_1e5_m_per_s": 6.23, "resistivity_times_mean_free_path_1e-16_ohm_m2": 27.5, "lowest_plasma_frequency_eV": 1.62, "highest_plasma_frequency_eV": 4.21, "resistivity_times_mean_free_path_along_best_axis_1e-16_ohm_m2": 20.6, "resistivity_times_mean_free_path_along_worst_axis_1e-16_ohm_m2": 84.0}, "structure": {"cell": {"a": 4.312, "c": 10.117}, "sites": [["Sr", "2g", 0, 0.5, 0.2443], ["Cu", "1a", 0, 0, 0], ["Cu", "1b", 0.5, 0.5, 0], ["Cu", "2g", 0, 0.5, 0.6327], ["Au", "1c", 0.5, 0.5, 0.5], ["As", "1d", 0, 0, 0.5], ["As", "2g", 0, 0.5, 0.8692]], "relaxed_in": "r²SCAN", "starting_structure": "a calculated one from the Alexandria database"}, "ground_state": {"method": "r²SCAN", "program": "dft", "energy_above_hull_meV_per_atom": 51, "magnetic_order": "none"}, "notes_on_the_results": {"notes": ["The plasma frequency is 4.21 eV in the ab plane and 1.62 along c, with a root mean square of 3.57. On their own k-mesh, these sums have 0.24 states per eV and atom at the Fermi level.", "The resistivity times λ is 20.6 × 10⁻¹⁶ Ω m² in the ab plane and 84.0 along c, with a harmonic mean of 27.5."]}, "run_times": {"this_property": ["r²SCAN single point with band energies (10 atoms, 256 k-points, bands at 50 k-points): 31 s on 4 vCPUs (AMD EPYC).", "r²SCAN single point with band energies, 4 runs (10 atoms, 256 k-points): from 17 s (bands at 126 k-points) to 40 s (bands at 320 k-points) on 16 vCPUs (AMD EPYC), summing to 1.8 min.", "BoltzTraP2, band interpolation and Boltzmann transport, 3 runs (10 atoms, 5 bands): from 4 s (50 irreducible k-points) to 6 s (276 irreducible k-points) on 4 vCPUs (AMD EPYC), summing to 15 s.", "Together these used 32 vCPU-minutes."]}}